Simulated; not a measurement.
{"formula": "Rb3Na2OsO6", "space_group": "C2/m", "property": "band gap", "method": {"name": "HSE06, without phonons or spin–orbit coupling", "program": "dft", "known_error": "In our one test on a magnet of a 4d or 5d metal HSE06's gap was about 2 eV wider than the measured one, and in 44 magnetic insulators of 3d metals it missed by 0.7 eV on average."}, "notes": ["The least direct gap is taken within one spin.", "HSE06's band edges were sought on its k-mesh, at points where the ground state's bands lie at or near their edges, and where its own levels pointed to a narrower gap. So a place that symmetry doesn't fix is usually taken from those bands, and is only rough.", "HSE06 with spin–orbit coupling isn't set up here for magnets.", "Spin–orbit coupling, which is left out, may change this gap.", "An atomic sphere holds only a third to three quarters of a 4d or 5d ion's spin.", "Coordinates of k are in the reciprocal axes of the conventional cell.", "The remaining notes are on the crystal's structure and ground state.", "The ground state's two gaps alone don't show whether spin–orbit coupling has inverted the bands.", "Without a U, r²SCAN can turn an insulating oxide or halide with moments into a metal.", "The magnetic orders were compared without spin–orbit coupling, which is strong on Os, and can change which is lowest.", "r²SCAN can give a metal moments that are too large, or that the real one lacks, and can choose the wrong order."], "caution": "Some of these results are doubtful; see the notes after them.", "values": {"band_gap_eV": 1.25, "gap_type": "indirect", "valence_top_at": "near k = (0.58, 0.02, −0.1)", "conduction_bottom_at": "zone-boundary point k = (0.5, 0.5, −0.5)", "least_direct_gap_eV": 1.29, "least_direct_gap_at": "near k = (0.33, 0.33, −0.33)", "band_gap_with_spin_orbit_eV": null, "sizes_of_the_largest_moments_within_atomic_spheres_μB": {"Os": 0.43}}, "structure": {"cell": {"a": 5.939, "b": 10.269, "c": 6.425, "beta": 107.39}, "sites": [["Rb", "2a", 0, 0, 0], ["Rb", "4g", 0, 0.3238, 0], ["Na", "4h", 0, 0.1641, 0.5], ["Os", "2d", 0, 0.5, 0.5], ["O", "4i", 0.2965, 0, 0.6843], ["O", "8j", 0.1917, 0.3685, 0.6727]], "relaxed_in": "r²SCAN", "starting_structure": "a calculated one from the Alexandria database"}, "ground_state": {"method": "r²SCAN", "program": "dft", "energy_above_hull_meV_per_atom": 34, "band_gap_eV": 0.0, "band_gap_with_spin_orbit_eV": 0.06, "magnetic_order": "ferromagnetic", "kind_of_order_is_decided_in_this_method": false}, "notes_on_the_results": {"notes": ["Both edges belong to the majority spin.", "HSE06 can hold up moments and open a false gap in a compound of a 4d or 5d metal that is really a metal, as many ruthenates and molybdates are.", "The structure was relaxed as a metal's, since r²SCAN leaves it no gap.", "The remaining notes are on the crystal's structure and ground state.", "The magnetic order is undecided, since the lowest states are too close to rank with confidence.", "A distortion to a lower symmetry strains the crystal by up to 0.5% and shifts atoms by up to 0.03 Å, which is averaged out in the structure that is given."]}, "run_times": {"this_property": ["HSE06 single point with band energies, 3 runs (12 atoms, 100 k-points, spin-polarised): from 47 s (bands at 12 k-points) to 70 s (bands at 15 k-points) on 16 vCPUs, summing to 3.0 min."]}}